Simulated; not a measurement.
{"formula": "Ag3SbS3", "space_group": "R3c", "property": "electronic permittivity and Born charges", "method": {"name": "HSE06 perturbation theory, with the ions held, on the structure from r²SCAN", "program": "dft", "known_error": "In our tests of HSE06 on 19 crystals without moments, the electronic permittivity was typically 2% from the measured one, and at worst 35% too low."}, "notes": ["The indices and the reflectance, at normal incidence, hold well below the gap and above the vibrations, and the polarisability is by Clausius and Mossotti's relation. A single permittivity is a mean over directions, and the single index and the reflectance follow from the mean electronic permittivity. The principal indices are listed lowest first, and the birefringence is their spread.", "Tensors have x along a and y in the plane of a and b, and a Born tensor is that of the atom at its site's listed position, with a row for each direction of the field.", "The structure's stability wasn't tested in HSE06.", "The values leave out spin–orbit coupling.", "The remaining notes are on the crystal's structure and ground state.", "A real form can lie above another if it is made at high pressure or temperature. DFT can also misrank two forms, as r²SCAN puts rutile above anatase, and hcp Co above bcc.", "r²SCAN puts Cu's and Ag's filled d levels too high, so such a compound's gap is typically 0.6 to 1.1 eV too narrow, and can close."], "caution": "Some of these results are doubtful; see the notes after them.", "structure": {"cell": {"a": 10.931, "c": 9.261}, "sites": [["Ag", "18b", 0.0415, 0.4139, 0], ["Sb", "6a", 0, 0, 0.1333], ["S", "18b", 0.2135, 0.441, 0.6656]], "relaxed_in": "r²SCAN", "starting_structure": "a measured one from the Crystallography Open Database"}, "values": {"electronic_permittivity": 7.18, "refractive_index": 2.68, "principal_refractive_indices": [2.556, 2.738, 2.738], "birefringence": 0.182, "reflectance_below_the_gap": 0.208, "electronic_polarisability_Å3_per_formula_unit": 25.7, "electronic_permittivity_tensor": [[7.5, 0, 0], [0, 7.5, 0], [0, 0, 6.53]], "born_charges_e": [{"site": "Ag", "mean": 0.91, "tensor": [[0.79, -0.1, 0.26], [0.01, 1.1, 0.02], [0.23, 0.12, 0.85]]}, {"site": "Sb", "mean": 2.64, "tensor": [[3.02, -0.14, 0], [0.14, 3.02, 0], [0, 0, 1.89]]}, {"site": "S", "mean": -1.8, "tensor": [[-1.3, -0.03, 0.03], [-0.07, -2.6, -0.8], [0.17, -0.39, -1.48]]}]}, "measured": ["The measured refractive index is 2.88, for light of 671 nm polarised along c (quoted by Fleischer et al., U.S. Geological Survey Bulletin 1627, 1984).", "The measured refractive index is 3.08, for light of 671 nm polarised in the basal plane (quoted by Fleischer et al., U.S. Geological Survey Bulletin 1627, 1984).", "An index that is measured with visible or near-infrared light lies above its long-wavelength limit, and the more so the nearer the light is to the gap.", "Measured: refractive index 3.1 (pyrargyrite, at 589 nm).", "Measured: size of the birefringence 0.203 (pyrargyrite, at 589 nm).", "Measured: size of the birefringence 0.2 (pyrargyrite, single crystal, at 589 nm)."], "ground_state": {"method": "r²SCAN", "program": "dft", "energy_above_hull_meV_per_atom": 9, "magnetic_order": "none"}, "notes_on_the_results": {"notes": ["Where the gap without exact exchange is narrow or closed, as it is here, HSE06's electronic permittivity can be far off.", "The remaining notes are on the crystal's structure and ground state.", "Its cell's c ends 6% longer than in the measured structure from which it began, which is beyond the usual error.", "The crystal lies 9 meV per atom above another structure of this formula, a measured one (COD 9009268) in space group P2_1/c."]}, "run_times": {"this_property": ["HSE06 single point (14 atoms, 3×3×3 k-mesh): 26 s on 16 vCPUs (AMD EPYC).", "HSE06 DFPT permittivity and Born charges with their ground state (14 atoms, 3×3×3 k-mesh, 6×6×6 k-mesh for the field's response in a reduced basis, 2×2×2 k-mesh for the exact exchange in that response): 19 min on 32 vCPUs (AMD EPYC).", "Together these used 10 vCPU-hours."]}}